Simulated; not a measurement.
{"formula": "LaBiS3", "space_group": "P2_1/c", "property": "band gap", "method": {"name": "HSE06, without phonons or spin–orbit coupling, but for the values that name the coupling", "program": "dft", "known_error": "In our tests on 56 compounds of Tl, Pb or Bi, HSE06 without spin–orbit coupling missed the measured gap by 0.5 eV on average, and was usually too wide."}, "notes": ["HSE06's band edges were sought on its k-mesh, at points where the ground state's bands lie at or near their edges, and where its own levels pointed to a narrower gap. So a place that symmetry doesn't fix is usually taken from those bands, and is only rough.", "The change that spin–orbit coupling makes to the gap is from HSE06 made self-consistent with it.", "In our tests on 16 gaps under 4 eV, HSE06 with the coupling was 0.2 eV narrower than measured on average, and it can be 1 eV narrower in an ionic crystal.", "Coordinates of k are in the reciprocal axes of the conventional cell."], "structure": {"cell": {"a": 7.402, "b": 7.248, "c": 9.728, "beta": 95.81}, "sites": [["La", "4e", 0.0598, 0.238, 0.1546], ["Bi", "4e", 0.424, 0.7226, 0.5875], ["S", "4e", 0.1135, 0.6219, 0.1086], ["S", "4e", 0.2208, 0.0476, 0.9313], ["S", "4e", 0.3479, 0.5238, 0.8017]], "relaxed_in": "r²SCAN+rVV10", "starting_structure": "a calculated one from the Alexandria database"}, "values": {"band_gap_eV": 2.29, "gap_type": "indirect, but nearly direct", "valence_top_at": "near k = (0.48, 0.32, 0.02)", "conduction_bottom_at": "near k = (0.42, 0.31, 0.06)", "least_direct_gap_eV": 2.31, "least_direct_gap_at": "near k = (0.44, 0.33, 0.04)", "band_gap_with_spin_orbit_eV": 1.94, "least_direct_gap_with_spin_orbit_eV": 1.97}, "ground_state": {"method": "r²SCAN+rVV10", "program": "dft", "energy_above_hull_meV_per_atom": 86, "band_gap_eV": 1.89, "band_gap_with_spin_orbit_eV": 1.58, "magnetic_order": "none"}, "notes_on_the_results": {"notes": ["At their nearest, the two edges' k-points lie 0.06 Å⁻¹ apart.", "The remaining notes are on the crystal's structure and ground state.", "The crystal lies 86 meV per atom above another structure of this formula, one built by analogy with a form of LaTmS₃, in space group P2_1/m."]}, "run_times": {"this_property": ["HSE06 single point with band energies (20 atoms, 24 k-points, bands at 7 k-points): 34 s on 32 vCPUs (Intel Xeon).", "HSE06 single point with band energies (20 atoms, 8 k-points, bands at 5 k-points): 16 s on 16 vCPUs (AMD EPYC).", "HSE06+SOC single point with band energies (20 atoms, 8 k-points, bands at 5 k-points): 2.9 min on 32 vCPUs (Intel Xeon).", "Together these used 1.9 vCPU-hours."]}}